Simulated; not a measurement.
{"formula": "CaMgAuAl", "space_group": "Amm2", "property": "Mössbauer parameters", "of": {"nucleus": "197Au"}, "method": {"name": "r²SCAN", "program": "dft", "known_error": "Those of linear gold(I) were 11 to 38% too small, and those of square-planar gold(III) up to 1.9 mm/s off, most of all where the measured one is near zero."}, "notes": ["Spin–orbit coupling is left out, which can move the gradients at and beside Au. In our tests it moved some heavy elements' by next to nothing, and Bi's in Bi₂Se₃ by over half.", "Where the asymmetry is near 1, the signs and Vzz's axis say little.", "The line was fitted to shifts from −1.47 to +2.45 mm/s, so one outside that range may be further off."], "values": {"sites": {"Au1": {"isomer_shift_mm_per_s": null, "quadrupole_splitting_mm_per_s": -1.67, "Vzz_1e21_V_per_m2": -14.0, "asymmetry": 0.88, "Vzz_axis": "along a"}, "Au2": {"isomer_shift_mm_per_s": null, "quadrupole_splitting_mm_per_s": -2.78, "Vzz_1e21_V_per_m2": -23.1, "asymmetry": 0.93, "Vzz_axis": "along b"}}}, "structure": {"cell": {"a": 7.6, "b": 4.384, "c": 10.504}, "sites": [["Ca", "2a", 0, 0, 0], ["Ca", "2b", 0.5, 0, 0.1255], ["Mg", "4c", 0.1993, 0, 0.7139], ["Au", "2a", 0, 0, 0.2903], ["Au", "2b", 0.5, 0, 0.8504], ["Al", "4c", 0.3114, 0, 0.4088]], "relaxed_in": "r²SCAN", "starting_structure": "a calculated one from the Open Quantum Materials Database"}, "ground_state": {"method": "r²SCAN", "program": "dft", "energy_above_hull_meV_per_atom": 15, "magnetic_order": "none"}, "notes_on_the_results": {"notes": ["The parameters are for atoms at rest. Velocities are for the γ ray of 77.3 keV. The splitting has the sign of eQVzz, for the ground level's tabulated quadrupole moment Q of +547 mb (Stone, IAEA, INDC(NDS)-0833, 2021). A site's number counts its element's sites in the structure's order.", "At Au1 the isomer shift comes out as +5.62 mm/s.", "At Au2 the isomer shift comes out as +5.39 mm/s.", "By Löwdin's projections in the DFT code, Au1's d orbitals hold 9.69 electrons, and dxy + dx²−y² − (dxz + dyz)/2 − dz² is +0.04, with z along the axis of Vzz; Au2's d orbitals hold 9.61 electrons, and dxy + dx²−y² − (dxz + dyz)/2 − dz² is +0.07, with z along the axis of Vzz. These counts move charge from anions to cations, so they compare only between sites with like neighbours, and to about 0.03 electron. A positive imbalance makes Vzz more positive, but uneven p orbitals, which aren't counted, often outweigh it.", "The isomer shift is against a source in Pt, from the density at the nucleus by a straight line that is fitted to the measured shifts of 12 sites. It misses those by nearly a fifth of their range, so the shift isn't given as a value."]}, "run_times": {"this_property": ["r²SCAN single point with electric field gradients (8 atoms, 2,240 k-points): 4.2 min on 4 vCPUs (Intel Xeon).", "r²SCAN single point with electric field gradients on a coarser k-mesh as a check (8 atoms, 1,080 k-points): 43 s on 4 vCPUs (Intel Xeon).", "r²SCAN single point (8 atoms, 540 k-points): 38 s on 4 vCPUs (Intel Xeon).", "Together these used 22 vCPU-minutes."]}}